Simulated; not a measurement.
{"formula": "La2GaGe3", "space_group": "Fmmm", "property": "electric field gradients and quadrupole couplings", "method": {"name": "r²SCAN", "program": "dft", "known_error": "In our tests on 74 crystals, 83 quadrupole couplings of various elements lay typically 10% from the measured ones, and within 25% four times in five, though small ones can be far off."}, "notes": ["The gradients are for atoms at rest. Vzz is the tensor's principal value of largest size. A coupling is the size of eQVzz/h, for the isotope's tabulated quadrupole moment Q (Stone, IAEA, INDC(NDS)-0833, 2021). A site's number counts its element's sites in the structure's order.", "At La1, La2, Ge1 and Ge2, a coarser mesh of k-points may change the gradient by up to a quarter, or by 0.04 × 10²¹ V/m² where it is small."], "caution": "Some of these results are doubtful; see the notes after them.", "structure": {"cell": {"a": 8.704, "b": 8.382, "c": 15.685}, "sites": [["La", "8f", 0.25, 0.25, 0.25], ["La", "8g", 0.2459, 0, 0], ["Ga", "8i", 0, 0, 0.3342], ["Ge", "8i", 0, 0, 0.1749], ["Ge", "16m", 0, 0.2503, 0.416]], "relaxed_in": "r²SCAN", "starting_structure": "a calculated one from the Alexandria database"}, "values": {"sites": {"La1": {"Vzz_1e21_V_per_m2": 3.94, "asymmetry": 0.88, "isotope": "139La", "quadrupole_coupling_size_MHz": 19.6, "highest_NQR_line_MHz": 3.86}, "La2": {"Vzz_1e21_V_per_m2": -3.88, "asymmetry": 0.16, "isotope": "139La", "quadrupole_coupling_size_MHz": 19.3, "highest_NQR_line_MHz": 4.14}, "Ga": {"Vzz_1e21_V_per_m2": 3.03, "asymmetry": 0.33, "Vzz_axis": "along c (towards a neighbouring Ge)", "isotope": "69Ga", "quadrupole_coupling_size_MHz": 12.5, "highest_NQR_line_MHz": 6.38}, "Ge1": {"Vzz_1e21_V_per_m2": -8.46, "asymmetry": 0.56, "isotope": "73Ge", "quadrupole_coupling_size_MHz": 40.1, "highest_NQR_line_MHz": 6.51}, "Ge2": {"Vzz_1e21_V_per_m2": -9.62, "asymmetry": 0.8, "isotope": "73Ge", "quadrupole_coupling_size_MHz": 45.6, "highest_NQR_line_MHz": 7.2}}}, "ground_state": {"method": "r²SCAN", "program": "dft", "energy_above_hull_meV_per_atom": 56, "magnetic_order": "none"}, "notes_on_the_results": {"notes": ["By Löwdin's projections, Ga's p orbital along the axis of Vzz holds 0.69 electrons, and the two across it 0.79 each on average. These counts move charge from anions to cations, so they compare only between sites with like neighbours, and to about 0.03 electron. In our tests an imbalance of under 0.2 electron followed the gradient poorly.", "Where the asymmetry is near 1, Vzz's sign and axis say little."]}, "run_times": {"this_property": ["r²SCAN single point with electric field gradients, 2 runs (12 atoms): 17 s (360 k-points) and 28 s (720 k-points) on 16 vCPUs (Intel Xeon).", "r²SCAN single point (12 atoms, 360 k-points): 29 s on 16 vCPUs (Intel Xeon).", "Together these used 20 vCPU-minutes."]}}